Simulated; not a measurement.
{"formula": "C16H8F4I2N2O2", "space_group": "P-1", "property": "effective masses", "method": {"name": "r²SCAN+rVV10 without spin–orbit coupling or phonons, as the bare bands' conductivity masses, averaged over each edge's carriers at 300 K", "program": "The DFT code and BoltzTraP2 26.3.1", "known_error": "We have no test on crystals of molecules, whose masses depend strongly on the functional, and whose real carriers often hop as small polarons."}, "notes": ["A carrier's mass is the harmonic mean over directions.", "The distance to the next band is the least at one k-point, among the states within 0.1 eV of the edge.", "Values are capped at 50 mₑ. A heavier mass is only rough, and the interpolation's noise can make it far too light.", "Coordinates of k are in the reciprocal axes of the conventional cell."], "caution": "The crystal's structure or ground state is in some doubt; see the notes after the results.", "structure": {"cell": {"a": 4.183, "b": 7.942, "c": 13.452, "alpha": 101.51, "beta": 99.46, "gamma": 101.13}, "sites": [["C", "2i", 0.0566, 0.3116, 0.4933], ["C", "2i", 0.0783, 0.2662, 0.6612], ["C", "2i", 0.1951, 0.8734, 0.3749], ["C", "2i", 0.2207, 0.8251, 0.5446], ["C", "2i", 0.2424, 0.8767, 0.9235], ["C", "2i", 0.3245, 0.852, 0.0229], ["C", "2i", 0.3558, 0.9249, 0.48], ["C", "2i", 0.4225, 0.027, 0.9027], ["H", "2i", 0.1805, 0.3891, 0.447], ["H", "2i", 0.2105, 0.3116, 0.7412], ["H", "2i", 0.3257, 0.8524, 0.6268], ["H", "2i", 0.2786, 0.942, 0.3186], ["O", "2i", 0.4679, 0.4858, 0.629], ["N", "2i", 0.2054, 0.3571, 0.5957], ["I", "2i", 0.1186, 0.3085, 0.1936], ["F", "2i", 0.1611, 0.7113, 0.0493], ["F", "2i", 0.3573, 0.0576, 0.8077]], "relaxed_in": "r²SCAN+rVV10", "starting_structure": "a measured one from the Crystallography Open Database"}, "values": {"electron_mass_mₑ": 1.9, "electron_masses_by_direction_mₑ": {"at 20° from [110]": 0.82, "at 15° from [1−10]": 2.8, "normal to the ab plane": "over 50"}, "electron_density_of_states_mass_mₑ": 2.7, "effective_density_of_conduction_states_at_300_K_per_cm3": 1.1e+20, "conduction_bottom_at": "zone-boundary point k = (0.5, 0, 0)", "distance_to_the_next_conduction_band_eV": 1.22, "hole_mass_mₑ": 2.5, "hole_masses_by_direction_mₑ": {"at 6° from the normal to the bc plane": 1.1, "at 18° from the normal to the ac plane": 3.6, "at 11° from c": 18}, "hole_density_of_states_mass_mₑ": 2.8, "effective_density_of_valence_states_at_300_K_per_cm3": 1.2e+20, "valence_top_at": "zone-boundary point k = (0.5, 0, 0)", "distance_to_the_next_valence_band_eV": 0.55}, "ground_state": {"method": "r²SCAN+rVV10", "program": "dft", "energy_above_hull_meV_per_atom": 438, "magnetic_order": "none"}, "notes_on_the_results": {"notes": ["Electrons, whose edge lies at the zone-boundary point k = (0.5, 0, 0): 0.82 mₑ at 20° from [110], 2.83 at 15° from [1−10] and 84 normal to the ab plane, with a harmonic mean of 1.89. Their density-of-states mass, with all bands and valleys, is 2.69 mₑ. At the edge's own wavevector, the next band lies 1.34 eV higher. Among the states within 0.1 eV of the edge, that vertical distance falls to about 1.22 eV.", "The remaining notes are on the crystal's structure and ground state.", "In our tests on crystals of molecules, so narrow a gap in r²SCAN+rVV10 was typically 25 to 40% narrower than HSE06's, which may itself be too narrow."]}, "run_times": {"this_property": ["r²SCAN+rVV10 single point with band energies, 5 runs (34 atoms, 30 k-points): from 12 s (bands at 76 k-points) to 28 s (bands at 263 k-points) on 16 vCPUs (AMD EPYC), summing to 98 s.", "BoltzTraP2, band interpolation and Boltzmann transport (34 atoms, 2 bands, 582 irreducible k-points): 5 s on 4 vCPUs (Intel Xeon).", "Together these used 26 vCPU-minutes."]}}